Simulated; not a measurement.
{"formula": "Na4CeAc3S8", "space_group": "R-3m", "property": "electric field gradients and quadrupole couplings", "method": {"name": "r²SCAN+rVV10", "program": "dft", "known_error": "In our tests on 74 crystals, none a known magnet or with a U, 83 quadrupole couplings lay typically 10% from the measured ones, but small ones can be far off, and in four salts with nearly degenerate d orbitals Fe's Mössbauer splittings were mostly 1.6 to 3 times too large."}, "notes": ["The gradients are for atoms at rest. Vzz is the tensor's principal value of largest size. A coupling is the size of eQVzz/h, for the isotope's tabulated quadrupole moment Q (Stone, IAEA, INDC(NDS)-0833, 2021). A site's number counts its element's sites in the structure's order.", "Spin–orbit coupling is left out, which can move the gradients at and beside Ce. In our tests it moved some heavy elements' by next to nothing, and Bi's in Bi₂Se₃ by over half.", "We haven't compared a gradient at Ac with measurement, so the known error doesn't cover it.", "The gradients are those of the magnetic state, whose order, uneven filling of the orbitals or slight distortion can give a site a gradient or an asymmetry that the structure's symmetry forbids. Where it makes a site's atoms differ, the largest is given. An NQR line leaves out the hyperfine field of that order, which would split it.", "The remaining notes are on the crystal's structure and ground state.", "r²SCAN leaves the 4f electron of trivalent Ce at the Fermi level, which can make an insulator a metal. A partly filled 4f shell has several states in r²SCAN, and a calculation can end in one that is up to 0.1 eV per atom above the lowest.", "r²SCAN+rVV10 can choose the wrong magnetic order, or give one to a crystal that really has none."], "caution": "Some of these results are doubtful; see the notes after them.", "values": {"sites": {"Na1": {"Vzz_1e21_V_per_m2": 0.21, "asymmetry": 0.0, "Vzz_axis": "along c", "isotope": "23Na", "quadrupole_coupling_size_MHz": 0.528, "highest_NQR_line_MHz": 0.264}, "Na2": {"Vzz_1e21_V_per_m2": 0.143, "asymmetry": 0.82, "Vzz_axis": "at 63° to its shortest bond (to S)", "isotope": "23Na", "quadrupole_coupling_size_MHz": 0.36, "highest_NQR_line_MHz": 0.199}, "Ce": {"Vzz_1e21_V_per_m2": null}, "Ac": {"Vzz_1e21_V_per_m2": 12.5, "asymmetry": 0.26}, "S1": {"Vzz_1e21_V_per_m2": 0.176, "asymmetry": 0.0, "isotope": "33S", "quadrupole_coupling_size_MHz": 0.296, "highest_NQR_line_MHz": 0.148}, "S2": {"Vzz_1e21_V_per_m2": 1.03, "asymmetry": 0.02, "isotope": "33S", "quadrupole_coupling_size_MHz": 1.73, "highest_NQR_line_MHz": 0.865}}}, "structure": {"cell": {"a": 8.6, "c": 19.739}, "sites": [["Na", "3a", 0, 0, 0], ["Na", "9e", 0.5, 0, 0], ["Ce", "3b", 0, 0, 0.5], ["Ac", "9d", 0.5, 0, 0.5], ["S", "6c", 0, 0, 0.2491], ["S", "18h", 0.1621, 0.8379, 0.5807]], "relaxed_in": "r²SCAN+rVV10", "starting_structure": "a calculated one from the Alexandria database"}, "ground_state": {"method": "r²SCAN+rVV10", "program": "dft", "energy_above_hull_meV_per_atom": 10, "magnetic_order": "ferromagnetic", "kind_of_order_is_decided_in_this_method": false}, "notes_on_the_results": {"notes": ["In 10²¹ V/m², Vzz comes out as +3.47 (asymmetry 0.00) at Ce. That isn't given as a value, since the f shell may be partly filled, and this calculation can't be relied on for which of its orbitals are filled.", "Where the asymmetry is near 1, Vzz's sign and axis say little.", "The remaining notes are on the crystal's structure and ground state.", "The magnetic order is undecided, since the lowest states are too close to rank with confidence. The spins lie 8.2 Å or more apart and hardly couple, so they would be paramagnetic at all but the lowest temperatures.", "Beside the open 4f shell of trivalent Ce, the gap in r²SCAN+rVV10 usually opens at the 4f levels, and one of this size was typically a third of HSE06's in our tests."]}, "run_times": {"this_property": ["r²SCAN+rVV10 single point with electric field gradients (16 atoms, 128 k-points, spin-polarised): 47 s on 16 vCPUs (Intel Xeon)."]}}